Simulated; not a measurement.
{"formula": "CuFeCm2O6", "space_group": "P2_1/c", "property": "effective masses", "method": {"name": "r²SCAN+U without spin–orbit coupling or phonons, as the bare bands' conductivity masses, averaged over each edge's carriers at 300 K", "program": "The DFT code and BoltzTraP2 26.3.1", "known_error": "We have no test on magnets or on f bands, whose masses depend strongly on the functional and the U."}, "notes": ["A carrier's mass is the harmonic mean over directions.", "The distance to the next band is the least at one k-point, among the states within 0.1 eV of the edge.", "A density-of-states mass is that of one band with both spins which would hold as many carriers.", "The moments are held in their order, which a real crystal may have lost at 300 K. Another order, even of nearly the same energy, can halve or double a heavy mass.", "These masses can depend strongly on the U, and with the same U two codes differed by a quarter in one of our tests. Real carriers in such a crystal may hop as small polarons, which are left out.", "In reality an actinide's 5f bands are much changed by spin–orbit coupling and by correlation, which are left out, so the figures for any edge that is made of them are only a rough guide.", "Coordinates of k are in the reciprocal axes of the conventional cell.", "The remaining notes are on the crystal's structure and ground state.", "Nearly all the compounds of Cm from which the hull is built are copies of like elements' compounds, so a missing competing phase is likelier than usual.", "r²SCAN binds monovalent Cu in oxides too weakly against divalent Cu and the metal, by about 0.1 eV for each Cu atom in our test against measurement. So it makes Cu₂O unstable against CuO and Cu, though the real one is stable.", "With spin–orbit coupling a gap in r²SCAN+U is usually too narrow, so it needn't be nearer the real one than the gap without.", "r²SCAN+U can choose the wrong magnetic order, or give one to a crystal that really has none."], "caution": "Some of these results are doubtful; see the notes after them.", "values": {"electron_mass_mₑ": 2.1, "electron_masses_by_direction_mₑ": {"along b": 1.7, "at 3° from the normal to the ab plane": 2.0, "at 3° from a": 2.6}, "electron_density_of_states_mass_mₑ": 3.9, "effective_density_of_conduction_states_at_300_K_per_cm3": 1.9e+20, "conduction_bottom_at": "near k = (0.37, 0.4, −0.34)", "distance_to_the_next_conduction_band_of_its_spin_eV": 0.0, "distance_to_the_conduction_bottom_of_the_other_spin_eV": 1.53, "hole_mass_mₑ": 2.1, "hole_masses_by_direction_mₑ": {"at 9° from the normal to the ab plane": 1.7, "at 9° from a": 2.4, "along b": 2.6}, "hole_density_of_states_mass_mₑ": 4.9, "effective_density_of_valence_states_at_300_K_per_cm3": 2.7e+20, "valence_top_at": "near k = (0.4, 0.08, −0.9)", "distance_to_the_next_valence_band_of_its_spin_eV": 0.0, "distance_to_the_valence_top_of_the_other_spin_eV": 0.13}, "structure": {"cell": {"a": 5.387, "b": 5.57, "c": 9.402, "beta": 125.13}, "sites": [["Cu", "2a", 0, 0, 0], ["Fe", "2d", 0.5, 0, 0.5], ["Cm", "4e", 0.2636, 0.0565, 0.7497], ["O", "4e", 0.1623, 0.0228, 0.2506], ["O", "4e", 0.2524, 0.7046, 0.0464], ["O", "4e", 0.3431, 0.2071, 0.0471]], "relaxed_in": "r²SCAN+U (U = 2.5 eV on Fe)", "starting_structure": "a guess, made by putting other elements into another crystal's structure, with its cell estimated from like compounds, by learned potentials and a fit to DFT's volumes"}, "ground_state": {"method": "r²SCAN+U", "program": "dft", "energy_above_hull_meV_per_atom": 13, "magnetic_order": "ferrimagnetic"}, "notes_on_the_results": {"notes": ["Spin–orbit coupling, which is left out, takes much of r²SCAN+U's gap, so the real masses may be far from these, and even several times lighter.", "HSE06 puts the conduction bottom at zone-boundary point k = (0.5, 0.5, −0.5), so the electrons' masses may differ from these.", "HSE06 puts the valence top at zone-boundary point k = (0.5, 0, −1), so the holes' masses may differ from these.", "The gap of these bands, 0.77 eV, is well under HSE06's, 1.60, so their edges may be other states than the real ones, or have other shapes.", "The remaining notes are on the crystal's structure and ground state.", "The crystal has moments on Cu, which has no U, and in our tests on such compounds the gap in r²SCAN+U was typically a third of HSE06's."]}, "run_times": {"this_property": ["r²SCAN+U single point with band energies, 7 runs (20 atoms, 180 k-points, spin-polarised): from 2.6 min (bands at 2 k-points) to 6.3 min (bands at 280 k-points) on 16 vCPUs (Intel Xeon), summing to 32 min.", "BoltzTraP2, band interpolation and Boltzmann transport (20 atoms, 17 bands, 639 irreducible k-points): 39 s on 4 vCPUs (AMD EPYC).", "Together these used 8.6 vCPU-hours."]}}